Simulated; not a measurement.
{"formula": "InAs", "space_group": "F-43m", "property": "a first look at the phonon spectrum and its stability", "method": {"name": "harmonic phonons in a learned potential, starting from the crystal as relaxed in r²SCAN+rVV10", "program": "the learned potential PET-OMAD", "settings": {"potential": "PET-OMAD"}, "run_in": "PET-OMAD", "by_quantity": ["standard entropy: PET-OMAD, harmonic, on a structure that the potential relaxed and DFT didn't, at 298 K", "heat capacity: PET-OMAD, harmonic, at constant volume, on a structure that the potential relaxed and DFT didn't, at 298 K", "highest phonon at Γ without LO–TO splitting: PET-OMAD, harmonic, on a structure that the potential relaxed and DFT didn't"], "in_general": "The potential, and not DFT, relaxes the crystal. Force constants come from moving each atom in a supercell. A potential has no electric fields or spins, so the LO–TO splitting is missing. In PET-MAD, 14 of 217 non-magnetic crystals known at room temperature have imaginary modes, and nine in ten of the stable ones' entropies lie within 8% of measured ones (CRC Handbook; Robie and Hemingway, 1995). The potential gives the forces, and no DFT is run. Our own scripts relax the crystal, and find the force constants and frequencies at the calculated wavevectors. phonopy interpolates, and the scripts sum over its modes."}, "notes": ["Dispersion: every mode's frequency in cm⁻¹ along three lines from Γ, in the reciprocal axes of the conventional cell, up to the wave that doubles the primitive cell. A point with * is interpolated."], "structure": {"cell": {"a": 6.083}, "sites": [["In", "4a", 0, 0, 0], ["As", "4c", 0.25, 0.25, 0.25]], "relaxed_in": "r²SCAN+rVV10", "starting_structure": "a measured one from the Crystallography Open Database"}, "values": {"has_no_imaginary_phonon_by_a_learned_potential": true, "lowest_optical_phonon_at_Γ_(negative_if_imaginary)_by_a_learned_potential_in_cm⁻¹": 209, "highest_phonon_at_Γ_without_the_LO_shift_by_a_learned_potential_in_cm⁻¹": 209, "lowest_phonon_among_the_waves_that_double_the_cell_(negative_if_imaginary)_by_a_learned_potential_in_cm⁻¹": 43, "most_imaginary_phonon_(negative_or_0_if_there_is_none)_by_a_learned_potential_in_cm⁻¹": 0, "top_of_the_phonon_spectrum_by_a_learned_potential_in_cm⁻¹": 224, "mean_phonon_frequency_by_a_learned_potential_in_cm⁻¹": 142, "ratio_of_the_lowest_phonon_gap's_upper_edge_to_its_lower_(1_if_there_is_no_gap)_by_a_learned_potential": 1.1, "zero-point_energy_by_a_learned_potential_in_meV_per_atom": 26.4, "vibrational_entropy_at_298_K_by_a_learned_potential_in_J/(K·mol_of_atoms)": 39.1, "harmonic_heat_capacity_at_298_K_by_a_learned_potential_in_J/(K·mol_of_atoms)": 23.8}, "notes_on_the_results": {"notes": ["Harmonic phonons in the learned potential PET-OMAD, which learned PBEsol, from moving each atom in a supercell at least 21 Å across. The potential itself relaxed the crystal, to 28.26 Å³ per atom, and every value here is for that structure, which DFT didn't relax. The potential has no electric fields, so a polar insulator's LO–TO splitting is missing, and the top of its spectrum may be too low.", "Stability: no mode is imaginary at the wavevectors that were calculated, and the interpolation finds none between them, though it can miss a weak instability to a uniform strain.", "At Γ the optical modes are at 209 (×3) cm⁻¹. The whole spectrum's top is 224 cm⁻¹.", "On the zone's boundary, where a wave doubles the cell, the lowest mode at each point is 43 cm⁻¹ at L and 51 cm⁻¹ at X. The softest has 65% of its kinetic energy on In and 35% on As, and moves the atoms mostly across the wavevector.", "Branches, with each element's share of their kinetic energy: 3 from 0 to 161 cm⁻¹ (72% In, 28% As); 3 from 178 to 224 cm⁻¹ (72% As, 28% In). The gap between them is 17 cm⁻¹ wide, and the frequency of its upper edge is 1.10 times that of its lower edge.", "The mean frequency is 142 cm⁻¹. By element it is 116 for In and 168 for As. At 298 K the root-mean-square displacement along one axis is 0.113 Å for In and 0.104 Å for As.", "The zero-point energy is 26.4 meV per atom, and the vibrational free energy, with it, is −40 meV per atom at 298 K, −192 at 600 K and −453 at 1000 K. At 298 K the entropy is 39.1 and the heat capacity at constant volume 23.8 J/(K·mol of atoms), which is 95% of 3R. These leave out anharmonicity, thermal expansion and any part of the electrons or spins.", "Along (ζ, 0, 0), ζ = 0: 0 (×3), 209 (×3); ζ = 1/4*: 34 (×2), 49, 209 (×2), 218; ζ = 1/2: 48 (×2), 99, 206 (×2), 218; ζ = 3/4*: 51 (×2), 140, 205, 207 (×2); ζ = 1: 51 (×2), 161, 195, 208 (×2).", "Along (ζ, ζ, 0), ζ = 0: as above; ζ = 1/4: 31, 44, 73, 206, 207, 224; ζ = 1/2: 50, 67, 121, 193, 205, 221; ζ = 3/4: 53, 69, 148, 183, 207, 220; ζ = 1: 51 (×2), 161, 195, 208 (×2).", "Along (ζ, ζ, ζ), ζ = 0: as above; ζ = 1/8*: 24 (×2), 49, 208 (×2), 217; ζ = 1/4*: 37 (×2), 93, 208 (×2), 219; ζ = 3/8*: 41 (×2), 131, 206, 207 (×2); ζ = 1/2: 43 (×2), 147, 202, 207 (×2)."]}, "run_times": {"this_calculation": ["The learned potential PET-OMAD, relaxation, and finite-displacement phonons in a supercell (256 atoms, 12 displacements): 18 s on 4 vCPUs (AMD EPYC).", "phonopy, phonon spectrum and thermal properties from given force constants (2 atoms): 2 s on 4 vCPUs (AMD EPYC).", "phonopy, phonon dispersion from given force constants (2 atoms): 2 s on 4 vCPUs (AMD EPYC).", "Together these used 88 vCPU-seconds."]}}